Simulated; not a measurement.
{"title": "Dissociative adsorption, on bare TiN(100): MoO₂Cl₂ dissociates at its bond to Cl", "sort": "dissociative adsorption", "process": "Steps of this sort occur in chemical vapour and atomic layer deposition. These molecules and this surface are one of many combinations that were calculated for comparison, and need not be a working process.", "equation": "MoO₂Cl₂ → MoO₂Cl* + Cl*", "notation": "A star marks what is bound to the surface.", "surface": "bare TiN(100)", "molecules": ["MoO₂Cl₂, dichlorodioxomolybdenum"], "series": [{"series": "on several surfaces: MoO₂Cl₂ dissociates at its bond to Cl", "what_changes": "the surface", "here": "bare TiN(100)"}, {"series": "on bare TiN(100): a precursor of Mo dissociates at its bond to Cl", "what_changes": "the rest of the precursor", "here": "MoO₂Cl₂"}, {"series": "on bare TiN(100): MoO₂Cl₂ loses one Cl after another, the first as it arrives from the gas", "what_changes": "the number of ligands already lost", "here": 0}], "method": {"slab": "The slab was cut from the bulk crystal, with 4 atomic layers. The lowest 2 are held at the bulk's places. The cell has r²SCAN+rVV10's own lattice constants. For this record DFT relaxed all but the 52 held atoms of the slab's 104 (Ti₅₂N₅₂), in a periodic cell of 10.77 by 10.77 Å at 90° (1.16 nm²) that is 22.5 Å high.", "dft": "Plane-wave PAW DFT in our DFT code, with a cutoff of 540 eV (around which the plane waves fade out), a 3×3 mesh of k-points centred on Γ, Gaussian smearing of 0.2 eV and a dipole correction. Each gas is one molecule in a box, at the same cutoff. Structures were converged on r²SCAN+rVV10's own forces, to 0.03 eV/Å unless a doubt says otherwise, by our optimiser, in which a learned potential only chooses the next point. Each energy is then a single point with a search for lower electronic states, magnetic ones included. The values in rev-vdW-DF2 and RPBE are such single points on r²SCAN+rVV10's structures, and not those methods' own minima or saddles. RPBE has no dispersion term, so can put a state that dispersion binds, as it does a large adsorbed molecule, far too high.", "search": "Paths were searched with the potential PET-MAD (PET-MAD-S 1.6, learned from r²SCAN without spin), with D3(BJ) added. From 8 choices of reacting atoms it relaxed 198 poses with the bonds half made, tried to climb from 36 of them to saddles, and drove the bonds from 20 other starts, and found 20 paths, repeats included. The choices were of these sorts: with the molecule's Mo brought to an N atom bonded to five Ti, and its Cl to a Ti atom bonded to five N; over one Ti atom; with the molecule's Mo brought to a Ti atom bonded to five N, and its Cl to a Ti atom bonded to five N; with only the ligand brought to a Ti atom bonded to five N. A second learned potential made 187 further searches for saddles and relaxed 200 poses of the adsorbed gas. The path that is given began as the second potential's proposal. 10 of the lowest paths were then tried in DFT. The record gives one that runs downhill from the gas if there is one, and otherwise the lowest, preferring those without side reactions. Each saddle has a negative curvature in DFT, and was followed down on both sides. A lower path, or another reaction altogether, may exist. Any barrier between the gas and the path's start wasn't searched for in DFT.", "zero_point_terms": "They are harmonic, from the vibrations of 11 atoms at and around the reacting bonds, with all the others held. Each is for r²SCAN+rVV10's own states, and needn't suit a method whose value is between others.", "warnings": "The optimiser's points go through the program's interface for dynamics, which can warn of a trajectory's energy whenever the search jumps to an unrelated structure. A real change of electronic state at a given structure shows against its single point, and is then listed as a doubt."}, "known_errors": ["This sort of step missed our check against measurements. Against 10 barriers from the gas to the dissociation of H₂, CH₄ and NH₃ on elemental metals, derived from experiments, r²SCAN+rVV10 was off by 0.34 eV on average (55% of their mean size), and too low in 9. Of 24 differences over 0.3 eV between those cases, r²SCAN+rVV10 had the right sign in 24, and was off by 0.26 eV (35%) on average. Most of the references are for a rigid face, where ours relaxes. That of H₂ on Ru is on the way in from the gas, where ours is a later saddle. No precursor was checked.", "In 97 random steps of this kind, searched with one potential, a second search with twice the tries found a path more than 0.1 eV lower, or one with no barrier, in 16, where barriers averaged 0.9 eV. Three slower ones hadn't ended, and neither search can find a mechanism that wasn't among its routes.", "On our structures, mostly of non-metals, VASP's single points repeated 133 of r²SCAN+rVV10's barriers to 0.008 eV on average (1% of their mean size), and 159 reaction energies to 0.012 eV (1%). A finer k-mesh moved such values by under 0.01 eV on average (under 1%), and by 0.17 eV at most.", "Reactions weren't tested so.", "Energies are electronic ones, extrapolated to no smearing, with no zero-point, thermal or entropy terms and no spin–orbit coupling. They hold for this slab and coverage, and the slab's size wasn't varied for this case."], "reacting_bonds": {"site_and_mechanism": "over one Ti atom", "bonds_to_break": ["Mo105–Cl109"], "pairs_that_the_search_drew_together": ["Mo105–Ti82", "Cl109–Ti82"]}, "outcome": "One saddle was found on the path.", "values": [{"quantity": "barrier", "definition": "The energy of the saddle less that of the path's start.", "eV": {"r²SCAN+rVV10": 0.87, "rev-vdW-DF2": 0.86, "RPBE": 0.77}, "agreement": "The slab's 2 methods with dispersion span 0.01 eV, or 1% of r²SCAN+rVV10's value.", "zero_point_term_to_add_eV": {"r²SCAN+rVV10": 0.0}}, {"quantity": "saddle's energy from the gas", "definition": "The energy of the saddle less that of the reactants apart. It's negative where the saddle lies below the gas's level.", "eV": {"r²SCAN+rVV10": -3.99, "rev-vdW-DF2": -3.29, "RPBE": -1.67}, "agreement": "The slab's 2 methods with dispersion agree on the sign, and span 0.70 eV, or 18% of r²SCAN+rVV10's value. RPBE, without dispersion, has the same sign as r²SCAN+rVV10.", "zero_point_term_to_add_eV": {"r²SCAN+rVV10": 0.03}}, {"quantity": "reverse barrier", "definition": "The energy of the saddle less that of the path's end.", "eV": {"r²SCAN+rVV10": 0.26, "rev-vdW-DF2": 0.23, "RPBE": 0.35}, "agreement": "The slab's 2 methods with dispersion span 0.03 eV, or 12% of r²SCAN+rVV10's value.", "zero_point_term_to_add_eV": {"r²SCAN+rVV10": 0.0}}, {"quantity": "adsorption energy", "definition": "The energy of the path's start less that of the reactants apart. It's negative where the gas binds, before it reacts. Only places near the reacting sites were searched.", "eV": {"r²SCAN+rVV10": -4.87, "rev-vdW-DF2": -4.15, "RPBE": -2.44}, "agreement": "The slab's 2 methods with dispersion agree on the sign, and span 0.72 eV, or 15% of r²SCAN+rVV10's value. RPBE, without dispersion, has the same sign as r²SCAN+rVV10.", "zero_point_term_to_add_eV": {"r²SCAN+rVV10": 0.04}}, {"quantity": "reaction energy", "definition": "The energy of the path's end less that of the reactants apart. It's negative where the step releases energy. The product is the minimum in which this path ends, and may not be the lowest.", "eV": {"r²SCAN+rVV10": -4.26, "rev-vdW-DF2": -3.52, "RPBE": -2.02}, "agreement": "The slab's 2 methods with dispersion agree on the sign, and span 0.74 eV, or 17% of r²SCAN+rVV10's value. RPBE, without dispersion, has the same sign as r²SCAN+rVV10.", "zero_point_term_to_add_eV": {"r²SCAN+rVV10": 0.04}}], "rate_constants": {"about": "log₁₀ of rates in s⁻¹ over one saddle at one site, by harmonic transition-state theory. Each takes its method's energies, and r²SCAN+rVV10's quantum vibrations of the atoms that the zero-point terms cover, with those under 50 cm⁻¹ raised to that. The spread is that of the methods with dispersion. It isn't the whole error, since tunnelling, other paths, anharmonic motion and the other atoms' entropy are left out. None is given where a barrier is too low for the theory, or from a molecule that the method binds by under 3kT. They haven't been checked against measurements, and aren't rates of growth or etching.", "tables": [{"of": "From the path's start over the saddle. The molecule can desorb instead, so this doesn't rank gases by how readily they react.", "rates": [{"celsius": 100, "log10_per_second": {"r²SCAN+rVV10": 0.8, "rev-vdW-DF2": 0.9, "RPBE": 2.2}, "spread_in_decades": 0.1}, {"celsius": 200, "log10_per_second": {"r²SCAN+rVV10": 3.3, "rev-vdW-DF2": 3.4, "RPBE": 4.4}, "spread_in_decades": 0.1}, {"celsius": 300, "log10_per_second": {"r²SCAN+rVV10": 4.9, "rev-vdW-DF2": 5.0, "RPBE": 5.8}, "spread_in_decades": 0.1}, {"celsius": 400, "log10_per_second": {"r²SCAN+rVV10": 6.0, "rev-vdW-DF2": 6.1, "RPBE": 6.8}, "spread_in_decades": 0.1}]}, {"of": "Backwards from the path's end over the saddle.", "rates": [{"celsius": 100, "log10_per_second": {"r²SCAN+rVV10": 8.8, "rev-vdW-DF2": 9.2, "RPBE": 7.6}, "spread_in_decades": 0.4}, {"celsius": 200, "log10_per_second": {"r²SCAN+rVV10": 9.5, "rev-vdW-DF2": 9.9, "RPBE": 8.6}, "spread_in_decades": 0.4}, {"celsius": 300, "log10_per_second": {"r²SCAN+rVV10": 10.0, "rev-vdW-DF2": 10.3, "RPBE": 9.2}, "spread_in_decades": 0.3}, {"celsius": 400, "log10_per_second": {"r²SCAN+rVV10": 10.3, "rev-vdW-DF2": 10.6, "RPBE": 9.7}, "spread_in_decades": 0.3}]}]}, "notes": ["A separate search over sites and conformers found no product of this equation alone that lies more than 0.05 eV below this path's."], "states": {"about": "All of these are r²SCAN+rVV10's, unless a key names another method. An atom's number is its place in the cell, and a bonded neighbour is any atom within about 1.3 times the sum of the covalent radii, which at a saddle can be a mere contact. Energies count from the surface before the step, with any arriving gas far away. An imaginary wavenumber is from DFT's curvature along a direction that the optimiser's model gave, so its size is a lower limit. Where a molecule has no bound empty level, its LUMO is a state of its box. A d band's centre is taken from 10 eV below the Fermi level to 5 eV above. The dipole is the whole cell's, and is positive where its positive end is on top.", "in_order": [{"state": "the surface before the step", "is": "a minimum", "bonded_neighbours_Å": {"Ti82": "N69 2.00, N104 2.12, N95 2.12, N103 2.12, N94 2.12"}, "bader_charges_e": {"Ti82": 1.84}, "work_function_eV": 2.79, "d_band_centres_from_the_fermi_level_eV": {"Ti82": 0.6}, "dipole_e_Å": -0.14}, {"state": "the arriving gas", "is": "a molecule of MoO₂Cl₂", "lengths_Å": {"Mo105–Cl109": 2.25}, "bonded_neighbours_Å": {"Mo105": "O106 1.68, O107 1.68, Cl109 2.25, Cl108 2.25", "Cl109": "Mo105 2.25"}, "bader_charges_e": {"Mo105": 2.46, "Cl109": -0.48}, "homo_lumo_gap_eV": {"r²SCAN+rVV10": 4.18}}, {"state": "the path's start", "is": "a minimum", "energy_eV": -4.87, "lengths_Å": {"Mo105–Cl109": 2.54, "Mo105–Ti82": 3.07, "Cl109–Ti82": 2.45}, "bonded_neighbours_Å": {"Ti82": "N94 2.08, N95 2.13, N103 2.14, N104 2.15, N69 2.15, Cl109 2.45", "Mo105": "O107 1.86, O106 1.87, N104 2.03, Cl108 2.53, Cl109 2.54", "Cl109": "Ti82 2.45, Mo105 2.54"}, "bader_charges_e": {"Ti82": 1.89, "Mo105": 1.82, "Cl109": -0.68, "sum over the atoms from the gas": -1.6}, "work_function_eV": 4.13, "dipole_e_Å": -1.02, "other_bonds_since_the_reactants": "Ti79–O107, Ti83–O106, Ti91–Cl108 and N104–Mo105 formed"}, {"state": "the saddle", "is": "a saddle", "energy_eV": -3.99, "lengths_Å": {"Mo105–Cl109": 3.94, "Mo105–Ti82": 3.45, "Cl109–Ti82": 2.75}, "imaginary_wavenumber_per_cm": 67, "bonded_neighbours_Å": {"Ti82": "N94 2.03, N69 2.06, N95 2.13, N103 2.15, N104 2.18, Cl109 2.75", "Mo105": "O107 1.80, O106 1.87, N104 2.06, Cl108 2.41", "Cl109": "Ti86 2.62, Ti82 2.75"}, "bader_charges_e": {"Ti82": 1.86, "Mo105": 1.72, "Cl109": -0.72, "sum over the atoms from the gas": -1.7}, "work_function_eV": 4.27, "dipole_e_Å": -1.12, "other_bonds_since_the_reactants": "Ti79–O107, Ti83–O106, Ti86–Cl109, Ti91–Cl108 and N104–Mo105 formed"}, {"state": "the path's end", "is": "a minimum", "energy_eV": -4.26, "lengths_Å": {"Mo105–Cl109": 5.19, "Mo105–Ti82": 3.52, "Cl109–Ti82": 3.88}, "bonded_neighbours_Å": {"Ti82": "N69 1.99, N94 2.03, N95 2.11, N103 2.13, N104 2.14", "Mo105": "O107 1.79, O106 1.87, N104 2.08, Cl108 2.40", "Cl109": "Ti86 2.32"}, "bader_charges_e": {"Ti82": 1.84, "Mo105": 1.7, "Cl109": -0.68, "sum over the atoms from the gas": -1.69}, "work_function_eV": 4.32, "dipole_e_Å": -1.15, "other_bonds_since_the_reactants": "Ti79–O107, Ti83–O106, Ti86–Cl109, Ti91–Cl108 and N104–Mo105 formed"}]}, "structures": {"about": "Positions in Å of the reacting groups and the atoms that hold them, with the vacuum along +z. The slab is periodic in its plane, so two bonded atoms may be printed a cell apart. The minima and saddles are r²SCAN+rVV10's.", "the path's start": "N69 9.94 4.14 10.27; Ti79 9.10 8.31 12.52; Ti82 9.96 4.09 12.42; Ti83 11.63 6.63 12.53; Ti86 12.44 2.47 12.23; Ti91 7.41 5.79 12.43; N94 10.36 2.04 12.33; N95 12.03 4.54 12.32; N103 7.85 3.71 12.34; N104 9.52 6.19 12.34; Mo105 9.68 6.47 14.34; O106 11.53 6.67 14.43; O107 9.17 8.25 14.43; Cl108 7.28 5.84 14.88; Cl109 10.04 4.01 14.87", "the saddle": "N69 9.94 4.14 10.26; Ti79 9.10 8.33 12.50; Ti82 10.00 4.01 12.32; Ti83 11.62 6.63 12.54; Ti86 12.41 2.48 12.38; Ti91 7.44 5.79 12.40; N94 10.32 2.01 12.25; N95 12.05 4.59 12.24; N103 7.88 3.69 12.36; N104 9.55 6.14 12.39; Mo105 9.60 6.76 14.35; O106 11.46 6.65 14.42; O107 9.18 8.51 14.49; Cl108 7.56 5.62 14.95; Cl109 11.28 3.21 14.62", "the path's end": "N69 9.94 4.14 10.24; Ti79 9.10 8.34 12.49; Ti82 9.97 4.04 12.22; Ti83 11.61 6.63 12.56; Ti86 12.45 2.47 12.48; Ti91 7.43 5.80 12.38; N94 10.35 2.05 12.35; N95 12.02 4.55 12.30; N103 7.87 3.70 12.34; N104 9.55 6.14 12.38; Mo105 9.56 6.81 14.35; O106 11.42 6.59 14.44; O107 9.17 8.55 14.49; Cl108 7.57 5.60 14.94; Cl109 12.42 2.50 14.80"}, "run_times": ["search for the step's paths with the learned potential PET-MAD and D3(BJ) (109 atoms): 3,292 s on 16 vCPUs (AMD EPYC).", "first guesses at the step's saddles with the learned potential PET-MAD and D3(BJ) (109 atoms): 361 s on 16 vCPUs (AMD EPYC).", "searches for saddles and their ends with a learned potential, and not DFT, 3 runs (109 atoms): 38 to 198 s each on one shared H100.", "turning groups about their bonds, with no energies: 2 s on 4 vCPUs (AMD EPYC).", "relaxations with a learned potential, and not DFT, 2 runs (109 atoms): 51 s each on one shared H100.", "checks of the proposed structures with the learned potential PET-MAD and D3(BJ), 2 runs (109 atoms): 12 to 119 s each on 8 vCPUs (Intel Xeon).", "r²SCAN+rVV10 relaxation in our DFT code, with the learned potential PET-MAD choosing the steps, 8 runs (104 to 109 atoms): 135 to 816 s each on 16 vCPUs (AMD EPYC).", "r²SCAN+rVV10 single point in our DFT code, with a search for lower electronic states, 11 runs (104 to 109 atoms): 743 to 1,185 s each on 16 vCPUs (AMD EPYC).", "r²SCAN+rVV10 relaxation of a molecule in our DFT code, with the learned potential PET-MAD choosing the steps (5 atoms): 17 s on 8 vCPUs (AMD EPYC).", "r²SCAN+rVV10 single point of a molecule in our DFT code, with a search for lower electronic states (5 atoms): 25 s on 8 vCPUs (AMD EPYC).", "r²SCAN+rVV10 search for saddles and their ends in our DFT code, with the learned potential PET-MAD choosing the steps (109 atoms): 6,049 s on 16 vCPUs (AMD EPYC).", "search for the lowest product with the learned potential PET-MAD and D3(BJ) (109 atoms): 207 s on 16 vCPUs (Intel Xeon).", "rev-vdW-DF2 single point of a molecule in our DFT code, with a search for lower electronic states (5 atoms): 18 s on 8 vCPUs (AMD EPYC).", "RPBE single point of a molecule in our DFT code, with a search for lower electronic states (5 atoms): 9 s on 8 vCPUs (AMD EPYC).", "rev-vdW-DF2 single point in our DFT code, with a search for lower electronic states (104 atoms): 397 s on 16 vCPUs (AMD EPYC).", "RPBE single point in our DFT code, with a search for lower electronic states (104 atoms): 427 s on 16 vCPUs (AMD EPYC).", "rev-vdW-DF2 single points on 3 structures in our DFT code, with a search for lower electronic states (109 atoms): 1,434 s on 16 vCPUs (AMD EPYC).", "RPBE single points on 3 structures in our DFT code, with a search for lower electronic states (109 atoms): 1,704 s on 16 vCPUs (AMD EPYC).", "r²SCAN+rVV10 force constants by finite differences in our DFT code, 4 runs (104 to 109 atoms): 1,552 to 3,374 s each on 16 vCPUs (AMD EPYC, Intel Xeon).", "r²SCAN+rVV10 force constants by finite differences in our DFT code (5 atoms): 70 s on 8 vCPUs (AMD EPYC)."]}